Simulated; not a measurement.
{"formula": "Sc2MgRh4Ga", "space_group": "P4/mmm", "property": "Bader charges", "method": {"name": "r²SCAN, with Bader's analysis of the density", "program": "our DFT code", "known_error": "In our tests on over 100 crystals, our DFT code's and VASP's mean charges of an element differed by 0.01 e in the median, and by about 0.3 e at most, in perchlorates, where our DFT code's match a calculation with all the electrons."}, "notes": ["A Bader charge is not an oxidation state: in a salt it's usually smaller, and in an alloy it also counts how the atoms share the space.", "Our own script averages the atoms' charges, and gives any maximum of the density on a bond between two like atoms of a non-metal or metalloid to those atoms.", "Electrons between the atoms, as in an electride, count as an atom's unless the density has a maximum there."], "structure": {"cell": {"a": 4.411, "c": 6.244}, "sites": [["Sc", "1a", 0, 0, 0], ["Sc", "1d", 0.5, 0.5, 0.5], ["Mg", "1b", 0, 0, 0.5], ["Rh", "4i", 0, 0.5, 0.244], ["Ga", "1c", 0.5, 0.5, 0]], "relaxed_in": "r²SCAN", "starting_structure": "a calculated one from the Open Quantum Materials Database"}, "values": {"mean_charges_e": {"Sc": 1.58, "Mg": 1.57, "Rh": -1.27, "Ga": 0.35}, "mean_basin_volumes_Å3": {"Sc": 9.6, "Mg": 5.2, "Rh": 21.1, "Ga": 12.9}}, "ground_state": {"method": "r²SCAN", "program": "our DFT code", "energy_above_hull_meV_per_atom": 0, "magnetic_order": "none"}, "run_times": {"this_property": ["Our DFT code, r²SCAN single point with Bader charges (8 atoms, 720 k-points): 28 s on 4 vCPUs (AMD EPYC)."]}}